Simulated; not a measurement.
{"formula": "Ca5Mg2In", "space_group": "Pbam", "property": "orbital make-up of the electronic states", "method": {"name": "r²SCAN, with Löwdin's projections of the states", "program": "our DFT code", "known_error": "In our tests on 61 crystals, our DFT code and VASP agreed within 0.05 eV on a centre and 1 point on a share nine times in ten, but another choice of orbitals often changes a share by 10 to 60% of itself, and typically moves a centre by 0.1 eV, or by 0.3 for an early metal's d and 0.7 for a metal's p."}, "notes": ["Our DFT code projects the states on free atoms' orbitals, made orthogonal by Löwdin's method, and our own script averages over energy, so counts and shares are approximate.", "A shell's centre is the mean energy of the middle 80% of its filled states, over all its element's atoms, and its marks are the means around their 10% and 90% points. Its count includes its share of the bonds, so a formally empty shell has one too.", "Energies are from the Fermi level, and states are counted down to −17 eV. A shell may have gaps between its marks, so its centre is a mean and needn't be a level. Weight in a distant band can pull a mark far out, and the centre too.", "Densities of states are of both spins, and are converged to about 5%, except beside narrow peaks and in dips. Those at the Fermi level are averaged over about 0.1 eV, so beside a steep edge they take in its tail.", "The rest of the states lies in shells that aren't named, such as most elements' outer s, or in no orbital, as between the atoms. Most metals' empty p shells aren't projected on, so their neighbours' counts and shares take in part of that weight.", "The empty d shell of Ca is projected on for the shares, and not for the counts.", "The d shell of Ca is wide enough to take in part of the neighbours' states, so its weight at the Fermi level can be too high.", "These states are calculated without spin–orbit coupling, which would split In 5p."], "values": {"filled_shells": {"In 5s": {"electrons_per_atom": 1.7, "centre_eV": -5.21, "lower_mark_eV": -5.9, "upper_mark_eV": -2.4}, "In 5p": {"electrons_per_atom": 3.7, "centre_eV": -1.24, "lower_mark_eV": -2.7, "upper_mark_eV": -0.3}}, "states_at_the_fermi_level_per_eV_per_atom": 0.76, "mean_states_per_eV_per_atom_in_ranges_from_the_fermi_level": {"−1.5 to 0 eV": 0.67, "−0.3 to 0 eV": 0.78, "0 to 0.3 eV": 0.68, "0 to 1.5 eV": 0.8}, "shares_at_the_fermi_level_percent": {"Ca 3d": 55, "In 5p": 11, "the rest": 34}, "states_at_the_fermi_level_per_eV_per_atom_of_its_element": {"Ca 3d": 0.66, "In 5s": 0.021, "In 5p": 0.66}}, "structure": {"cell": {"a": 7.1, "b": 13.648, "c": 5.503}, "sites": [["Ca", "2a", 0, 0, 0], ["Ca", "4g", 0.1234, 0.2732, 0], ["Ca", "4h", 0.1619, 0.6054, 0.5], ["Mg", "4h", 0.1451, 0.8669, 0.5], ["In", "2c", 0, 0.5, 0]], "relaxed_in": "r²SCAN", "starting_structure": "a calculated one from the Alexandria database"}, "ground_state": {"method": "r²SCAN", "program": "our DFT code", "energy_above_hull_meV_per_atom": 59, "magnetic_order": "none"}, "notes_on_the_results": {"notes": ["Within 1.5 eV of the Fermi level the density of states, per eV and atom and averaged over about 0.1 eV, is highest (1.02) at +0.70 eV. Within 1.5 eV of the Fermi level it is lowest (0.45) at the lower end of that range."]}, "run_times": {"this_property": ["Our DFT code, r²SCAN single point with density of states, 2 runs (16 atoms, 105 k-points, 600-point k-mesh for the density of states): 47 to 49 s each on 16 vCPUs (AMD EPYC).", "Of these, the runs added for the analysis of the shells (methods run: r²SCAN) used 13 vCPU-minutes.", "Of these, the runs added for the analysis of the Fermi level (methods run: r²SCAN) used 13 vCPU-minutes.", "A calculation may also rest on runs that weren't added for it."]}}